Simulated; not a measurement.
{"formula": "YbSe4Cl6", "space_group": "P-1", "property": "magnetic ground state among collinear orders", "method": {"name": "r²SCAN+rVV10", "program": "dft", "known_error": "On compounds of Ce, Yb and the actinides in our tests, it told rightly whether a magnet has a net moment or is an antiferromagnet in 29 of 41, and gave moments to 30 of 43 that have no magnetic order. Its competing phases and elements may have used any of our builds. Put on one zero, their energies agreed within 0.13 meV per atom in nine of ten, but about one magnetic run in fifty ended in another state."}, "notes": ["The moments are spins alone, and a site's is that within a sphere whose radius is about 0.4 of its atom's shortest bond.", "The values with spin–orbit coupling rest on a further run, with no atom moved and the spins started along c. All the others leave it out.", "r²SCAN binds trivalent Yb too weakly, by about 0.6 eV for each Yb atom beyond its usual error, and divalent YbCl₂ by 0.4, in our tests against measurement. It also puts Yb's filled 4f levels too high, which narrows the gap of a compound of divalent Yb or closes it.", "r²SCAN+rVV10 can give a metal moments that are too large, or that the real one lacks, and can choose the wrong order."], "caution": "Some of these results are doubtful; see the notes after them.", "values": {"magnetic_order": "antiferromagnetic", "kind_of_order_is_decided_in_this_method": false, "net_moment_μB_per_formula_unit": 0.0, "site_moments_μB": {"Yb": [0.71, -0.71]}, "with_spin_orbit": {"sizes_of_spin_moments_μB": {"Yb": 0.63}}, "without_it_on_the_same_k_points": {"sizes_of_spin_moments_μB": {"Yb": 0.71}}, "list_of_orders": [{"order": "the ground state's order (spins opposed in all of the Yb–Yb pairs at 6.19 Å, all at 7.24 Å and none at 7.77 Å)", "energy_meV_per_magnetic_atom": -0.4}, {"order": "spins opposed in all of the Yb–Yb pairs at 6.19 Å, none at 7.24 Å and all at 7.77 Å", "energy_meV_per_magnetic_atom": -0.1}, {"order": "parallel spins", "energy_meV_per_magnetic_atom": 0}, {"order": "spins opposed in none of the Yb–Yb pairs at 6.19 Å, all at 7.24 Å and all at 7.77 Å", "energy_meV_per_magnetic_atom": 0.3}]}, "structure": {"cell": {"a": 6.165, "b": 7.82, "c": 7.217, "alpha": 70.05, "beta": 76.27, "gamma": 71.99}, "sites": [["Yb", "1a", 0, 0, 0], ["Se", "2i", 0.255, 0.6608, 0.4706], ["Se", "2i", 0.4472, 0.4, 0.3487], ["Cl", "2i", -0.0174, 0.3595, 0.8456], ["Cl", "2i", 0.2209, 0.9568, 0.6605], ["Cl", "2i", 0.3917, 0.8988, 0.1618]], "relaxed_in": "r²SCAN+rVV10", "starting_structure": "a calculated one from the Alexandria database"}, "ground_state": {"method": "r²SCAN+rVV10", "program": "dft", "energy_above_hull_meV_per_atom": 96}, "notes_on_the_results": {"notes": ["By their coarse meshes of k-points, the list's energies can be several meV off.", "The crystal's relaxation moved far from the starting structure.", "The magnetic order is undecided, since the lowest states are too close to rank with confidence. One of them has a net moment of 0.8 μB per formula unit, and the values are for another. Spins are opposed in all of the Yb–Yb pairs at 6.16 Å and in all at 7.22 Å. The spins form alternating (101) layers, 4.7 Å apart. With its spins parallel, the net moment is 0.77 μB per formula unit, which counts the spin outside the spheres too.", "This is the lowest state found from 13 collinear starts. The list's distances and energies, per Yb, are from rougher runs with fewer k-points, on the structure relaxed from parallel spins. With the two compared states relaxed and with the full k-points, this state lies 1.3 meV per Yb below parallel spins. The list leaves out further states, from +2.8 up.", "With an open 4f shell on Yb, the crystal may really have a gap: in our tests r²SCAN left none in NaYbS₂, to which HSE06 gave 2.2 eV."]}}